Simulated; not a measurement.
{"fragment": "Zn(Me-amd)", "formula": "ZnC4H9N2", "abbreviations": {"Me-amd": "N,N'-dimethylacetamidinate, C4H9N2"}, "face": "Cu(111)", "about": "Part of a network of reactions for the thermal atomic layer deposition of Cu on itself. The slab was cut from the crystal at rev-vdW-DF2's lattice (a = 3.608 Å), and is 6.2 Å thick, with its lowest 50% of atoms held. In rev-vdW-DF2's tests of this slab with Cl, CO and an adatom, a finer k-mesh than the energies' moved an energy of adsorption by up to 0.02 eV (1.4%), a wider cell (where the site was the same) by 0.03 eV (2.2%), and more held layers by 0.04 eV (3.0%), where the percentages are of those energies' mean size.", "method": "Plane-wave PAW DFT. rev-vdW-DF2 made the structures and vibrations, from starts that learned potentials proposed, and r²SCAN+rVV10, optB88-vdW and RPBE are single points on those structures. optB88-vdW is close kin to rev-vdW-DF2, so their agreement shows little, and RPBE has no dispersion, so it binds large fragments too weakly. A star marks what is adsorbed. Each fragment is alone in its cell on a clean face, where a film that grows is crowded and rough. Energies are electronic, with no zero-point energy unless they say so. The slab is Cu64, with its lowest 32 atoms held, in a cell of 0.90 nm² by 25 Å, with a dipole correction. Its k-mesh is 2×2 shifted for structures and 4×4 shifted for energies, which are extrapolated from a Gaussian smearing of 0.2 eV. Each energy had a search for lower electronic states. rev-vdW-DF2's also tested for a magnet, and the other methods have spin only where it found one. Free molecules and solids were relaxed in rev-vdW-DF2 too, in cells and meshes of their own, and each method has one cutoff for them and the slab. Atoms count as bonded within 1.22 times the sum of their covalent radii plus 0.1 Å, and hollows of different stacking aren't told apart. Wavenumbers are with the slab held still, so by the reduced mass the stretch of a bond to one of its atoms is too low, by up to about half where that atom is much the lighter.", "search": "The learned potential PET-MAD relaxed 112 starts, which were made by docking it at random sites. It then tried 96 changes to the lowest. Another learned potential relaxed 144 more starts. DFT relaxed 5 of the proposed structures.", "known_errors": ["Against 9 binding energies of H, O and small molecules on Ru, Rh and Ir, derived from measurements, the mean absolute error was 0.33 eV (29% of the mean size) in rev-vdW-DF2, 0.49 (43%) in r²SCAN+rVV10, 0.33 (29%) in optB88-vdW and 0.29 (25%) in RPBE. In rev-vdW-DF2, all of them were too strong. RPBE's error is mostly that of NH₃ and two alkanes, which it binds too weakly or not at all. In rev-vdW-DF2, 7 differences between them of over 0.2 eV (0.61 on average) were 25% off, and 100% had the right sign. So rev-vdW-DF2 missed our pass mark (0.2 eV and 25%, with differences under 50% off and 85% right in sign). Trends between faces are barely tested. No measured case had a halogen, a precursor or a large ligand, or was on Mo or a compound.", "In all 26 whole reactions that were checked against tabulated enthalpies (of metal halides, carbonyls and RuO₄), all four methods put the way from the gaseous precursor to the film too far uphill, by a mean 1.6 to 1.9 eV a molecule (47% to 57% of the mean size). Their spread doesn't show this error, and how it's shared among the steps is unknown.", "A random 75 early fragments were searched again, about three times as hard and from another seed. In rev-vdW-DF2 that found a state over 0.1 eV lower (3% of a mean formation energy) in 6 of them, by at most 0.8 eV. The larger ones among them had had about 50 to 65 starts on PET-MAD, where later ones have 112."], "first_starts_that_became_something_else_on_PET-MAD": {"Zn* + Me-amd*": 1}, "formation_energy_eV": {"reaction": "Zn(solid) + 4 CH4(g) + 2 NH3(g) → Zn(Me-amd)* + 6.5 H2(g)", "rev-vdW-DF2": 3.79, "r²SCAN+rVV10": 4.17, "optB88-vdW": 3.59, "RPBE": 5.56, "range": "1.97 eV, 46% of their mean size (0.58 eV without RPBE)", "signs": "agree"}, "in_rev-vdW-DF2": {"bonded": "Zn to 3 Cu; N to 1 Cu", "bonds_to_the_slab_Å": {"Zn1–Cu(s)": [2.39, 2.41, 2.47], "N6–Cu(s)": [2.05]}, "own_bonds_Å": {"C2–N6": 1.47, "N6–C7": 1.33, "C7–C8": 1.51, "Zn1–N12": 1.93, "C7–N12": 1.34, "N12–C13": 1.46}, "bader_charge_e": 0.03, "bader_charges_e": {"Zn1": 0.51, "C2": 0.32, "N6": -1.1, "C7": 1.03, "C8": 0.01, "N12": -1.16, "C13": 0.35}, "work_function_eV": {"clean": 5.02, "with_it": 3.66}, "d_band_centre_of_the_bonded_atoms_when_clean_eV": -2.44, "largest_move_of_a_slab_atom_Å": 0.42, "wavenumbers_cm-1": "29 48 56 81 86 98 108 150 163 199 203 233 269 292 358 406 520 546 626 810 962 1001 1024 1071 1085 1096 1130 1151 1343 1364 1377 1406 1417 1424 1431 1443 1448 1459 1497 2853 2900 2904 2946 2947 2950 2996 3010 3066", "poses_and_their_eV_above_it_on_the_structures_mesh": [["Zn to 3 Cu; N to 1 Cu", 0.0], ["Zn to 3 Cu; N to 1 Cu (×2)", 0.02], ["Zn to 3 Cu", 0.04]], "structure_Å": "Zn1 0.00 0.00 1.84; C2 3.91 -1.76 2.85; H3 4.57 -1.10 2.26; H4 4.08 -1.52 3.91; H5 4.25 -2.80 2.66; N6 2.53 -1.53 2.44; C7 1.58 -1.82 3.33; C8 1.86 -2.77 4.48; H9 2.79 -3.33 4.33; H10 1.03 -3.49 4.56; H11 1.91 -2.23 5.44; N12 0.36 -1.28 3.24; C13 -0.74 -1.76 4.07; H14 -0.97 -2.82 3.89; H15 -0.54 -1.62 5.15; H16 -1.65 -1.19 3.83; Cu(s) -1.44 0.90 0.04; Cu(s) -0.22 -1.38 -0.12; Cu(s) 1.11 0.96 -0.05; Cu(s) 2.32 -1.29 0.41"}, "run_times": ["a search for a fragment's poses with the learned potential PET-MAD (80 atoms): 1,020 s on 16 vCPUs (AMD EPYC).", "relaxations with a learned potential, and not DFT (80 atoms): 24 s on one shared H100.", "rev-vdW-DF2 relaxation of a slab, 6 runs (64 to 80 atoms): 33 to 1,234 s each on 16 vCPUs (AMD EPYC, Intel Xeon).", "rev-vdW-DF2 single point on a slab, with a search for lower electronic states, 4 runs (64 to 80 atoms): 22 to 890 s each on 16 vCPUs (AMD EPYC, Intel Xeon).", "r²SCAN+rVV10 single point on a slab, with a search for lower electronic states, 2 runs (64 to 80 atoms): 210 to 251 s each on 16 vCPUs (AMD EPYC).", "optB88-vdW single point on a slab, with a search for lower electronic states, 2 runs (64 to 80 atoms): 73 to 399 s each on 16 vCPUs (Intel Xeon).", "RPBE single point on a slab, with a search for lower electronic states, 2 runs (64 to 80 atoms): 50 to 80 s each on 16 vCPUs (AMD EPYC, Intel Xeon).", "rev-vdW-DF2 force constants of an adsorbate by finite differences in the DFT code, 3 runs (80 atoms): 574 to 1,577 s each on 16 vCPUs (Intel Xeon)."]}